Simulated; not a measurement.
{"formula": "GeTe", "space_group": "R3m", "property": "a dopant's or impurity's charge states, levels and formation energy", "of": {"defect": "interstitial Na"}, "series": ["Guests between the atoms in GeTe (R3m)", "Na between the atoms in different crystals"], "results": {"r²SCAN+rVV10": {"method": {"name": "r²SCAN+rVV10 supercell at one k-point, searched from several starting structures in PBEsol, with more supplied afterwards, corrected for its size, and set against HSE06's band edges, with the energies of the states that are stable or nearly so from a larger supercell of 100 atoms at four k-points", "program": "VASP 6.6.1 for the supercells and the alignment of the band edges, and our DFT code for the host's permittivities, gap in HSE06 and competing phases, with our own scripts for the search, the relaxations and the size correction", "known_error": "As it's run here, against 10 measured levels of interstitials (all in Si or Ge), this method was 0.08 eV off on average, or 7% of the gap (18% at worst), where guessing mid-gap is 27% off. Any that it didn't find in the gap (2) count as at its edge. That passed our mark. For impurities of all sorts it missed our pass mark in Ge, since it lacked over a fifth of the levels and it often mistook the change from one guest to another: 29 levels were 24% of the gap off on average, and mostly too high. The tests of the method as it's run here weren't blind: the calculation, and our rules for which values count, were refined after results on those cases had been seen, though nothing was fitted to them. Formation energies were checked only for 8 interstitial 3d metals in Si, and were 0.43 eV (16%) from measured ones on average, and mostly too low.", "formation_energies": "They are VASP's, all raised by 0.02 eV, which is our DFT code's difference from it on single points at a charge of +1, each with its own elements. That is because VASP's PAW files here are lighter."}, "values": {"host_band_gap_in_HSE06_eV": 0.72, "stable_charges": [1], "further_charges_may_be_stable": true, "transition_levels": [], "formation_energy_with_fermi_level_at_valence_band_top_eV": {"+1": 1.83}, "formation_energy_with_fermi_level_in_mid_gap_eV": 2.19, "growth_for_these_energies": {"favours_the_defect": "most", "chemical_potentials_from_elements_at_0_K_eV": {"Na": -1.84}, "in_equilibrium_with": ["elemental Ge", "solid NaGeTe₂ (structure by analogy)"]}}, "bader_charges": {"method": "Bader's partition of r²SCAN+rVV10's density in our DFT code, on VASP's structures and spins, in units of e. They are usually much smaller than formal charges.", "by_the_cell's_charge": {"+1": {"guest": 0.8, "nearest_neighbours": [{"element": "Ge", "count": 4, "mean_charge": 0.32, "in_the_perfect_crystal": 0.39}, {"element": "Te", "count": 4, "mean_charge": -0.49, "in_the_perfect_crystal": -0.39}]}, "−1": {"guest": 0.83, "nearest_neighbours": [{"element": "Te", "count": 6, "mean_charge": -0.52, "in_the_perfect_crystal": -0.39}]}}}, "second_code": {"method": "Our DFT code repeated the stable states in r²SCAN+rVV10 as single points on VASP's structures and spins, with its own PAW files and its own energies of the elements. It then searched each for a lower electronic state, with the spin free and the atoms held. The structures, the band edges, any change in a larger supercell and any hydrogen-like estimate are taken from the first calculation, so those aren't checked.", "formation_energy_from_the_elements_in_mid_gap": {"VASP_eV": 0.33, "dft_eV": 0.35, "difference_as_percent": 5.1}, "search_by_charge": {"+1": "It found no state more than 0.05 eV lower.", "−1": "It found no state more than 0.05 eV lower."}}}, "HSE06": {"method": {"name": "HSE06 supercell at one k-point, with the atoms relaxed from where r²SCAN+rVV10 left them after a search in PBEsol, and from the structures that were supplied afterwards, and corrected for its size, with r²SCAN+rVV10's changes of energy in a larger supercell of 100 atoms at four k-points", "program": "Our DFT code, after the semilocal runs in VASP 6.6.1, with our own scripts for the search, the relaxations and the size correction", "known_error": "As it's run here, against 9 measured levels of interstitials (all in Si or Ge), this method was 0.13 eV off on average, or 12% of the gap (28% at worst), where guessing mid-gap is 26% off. Any that it didn't find in the gap (2) count as at its edge. That missed our pass mark, since it lacked over a fifth of the levels. It gave no value for 1 more. For impurities of all sorts it missed our pass mark in Ge, since it lacked over a fifth of the levels and it often mistook the change from one guest to another: 30 levels were 24% of the gap off on average, and mostly too high. The tests of the method as it's run here weren't blind: the calculation, and our rules for which values count, were refined after results on those cases had been seen, though nothing was fitted to them."}, "values": {"host_band_gap_eV": 0.72, "stable_charges": [1], "further_charges_may_be_stable": true, "transition_levels": []}}, "DD-RSH-CAM": {"method": {"name": "DD-RSH-CAM supercell at one k-point, with the atoms relaxed from where r²SCAN+rVV10 left them after a search in PBEsol, and from the structures that were supplied afterwards, and corrected for its size, with r²SCAN+rVV10's changes of energy in a larger supercell of 100 atoms at four k-points", "program": "Our DFT code, after the semilocal runs in VASP 6.6.1, with our own scripts for the search, the relaxations and the size correction", "known_error": "As it's run here, against 9 measured levels of interstitials (all in Si or Ge), this method was 0.23 eV off on average, or 20% of the gap (54% at worst), and mostly too high, where guessing mid-gap is 26% off. Any that it didn't find in the gap (2) count as at its edge. That missed our pass mark, since it lacked over a fifth of the levels. It gave no value for 1 more. For impurities of all sorts it missed our pass mark in Ge, since it lacked over a fifth of the levels and it often mistook the change from one guest to another: 30 levels were 23% of the gap off on average, and mostly too high. The tests of the method as it's run here weren't blind: the calculation, and our rules for which values count, were refined after results on those cases had been seen, though nothing was fitted to them."}, "values": {"host_band_gap_eV": 0.54, "stable_charges": [1], "further_charges_may_be_stable": true, "transition_levels": []}}}, "agreement": "The functionals r²SCAN+rVV10, HSE06 and DD-RSH-CAM agree that this defect can turn positive (a donor level), and that it is stable at a charge of +1. A level counts here however deep it is, and needn't dope the crystal. Further charges may be stable in each. These results aren't independent: they share the structures that were supplied, the hybrids otherwise start from r²SCAN+rVV10's structures and spins, or from each other's, and try no other charge, and r²SCAN+rVV10 takes HSE06's band edges.", "formation_energy_from_the_elements_in_mid_gap": {"about": "The guest comes from its element at 0 K, and any atom that it replaces returns to its own, so no compound limits their chemical potentials. The Fermi level is in the middle of HSE06's gap, and each method has its own lowest charge there. The elements have r²SCAN's structures and magnetic orders in each method, but for weak moments and moves worth under 0.05 eV, and any change that r²SCAN found in a larger supercell is added in each. Unless it's noted otherwise, the r²SCAN and rev-vdW-DF2 values are VASP's, shifted by our DFT code's difference from it on single points in r²SCAN. The HSE06 value comes from the same code and supercells as its levels, with no dispersion forces. The rev-vdW-DF2 value comes from single points in VASP on r²SCAN's structures and spins, at each charge within 0.5 eV of the lowest in r²SCAN. HSE06's and rev-vdW-DF2's formation energies haven't been checked against measurements.", "r²SCAN+rVV10": {"program": "VASP, shifted towards our DFT code", "charge": 1, "energy_eV": 0.35}, "HSE06": {"program": "our DFT code", "charge": 1, "energy_eV": 0.56, "by_charge_with_fermi_level_at_valence_band_top_eV": {"+1": 0.2}}, "rev-vdW-DF2": {"program": "VASP, shifted towards our DFT code", "charge": 1, "energy_eV": 0.65}, "agreement": {"on_the_sign": "they agree", "spread_eV": 0.3, "spread_as_percent_of_the_mean_size": 58}}, "explaining_quantities": {"about": "These are for the first supercell, and the charges that came out stable, except those whose energy is only an estimate. Each functional relaxes from the last one's structure, and stops once it's predicted to gain under 8 meV more (16 in r²SCAN, after its first step), so distances may be a few hundredths of an Å off its own minimum, or still the last one's. One k-point can split bonds that should be equal, by as much as 6% for a soft centre in a narrow gap, and so a splitting of that size doesn't show a real distortion. A guest's move off its site may be false too. Orbitals are Kohn–Sham ones at the supercell's one k-point, which misses the band edges, and count from that functional's own valence-band top with no correction for the cell's charge, so they aren't transition levels. The nearest atoms needn't all be bonded.", "host_band_edges_on_r²SCAN+rVV10's_structure_with_the_mean_potentials_aligned": {"r²SCAN+rVV10": {"valence_band_top_eV": 0.0, "conduction_band_bottom_eV": 0.52}, "HSE06": {"valence_band_top_eV": -0.11, "conduction_band_bottom_eV": 0.61}}, "host_static_permittivity_in_r²SCAN_principal_values": [39.2, 105.8, 105.8], "r²SCAN+rVV10": {"moments_and_shares": "within VASP's atomic spheres", "by_charge": {"+1": {"nearest_atoms_Å": {"Te": [2.84, 2.85, 2.85, 2.87], "Ge": [2.87, 2.87, 2.88, 2.98]}, "largest_move_of_a_host_atom_Å": 0.47, "the_cell's_moment_μB": 0, "highest_filled_orbital": {"eV": -0.43, "percent_on_the_guest": 0}, "lowest_empty_orbital": {"eV": 0.68, "percent_on_the_guest": 0}}, "-1": {"is_settled": false, "no_atom_moved_in_this_functional": true, "nearest_atoms_Å": {"Te": [3.08, 3.08, 3.13, 3.14, 3.15, 3.18]}, "largest_move_of_a_host_atom_Å": 4.05, "the_cell's_moment_μB": 0, "highest_filled_orbital": {"eV": -0.22, "percent_on_the_guest": 0}, "lowest_empty_orbital": {"eV": 0.72, "percent_on_the_guest": 0}}}}, "HSE06": {"moments_and_shares": "Hirshfeld's and Voronoi's, in our DFT code", "by_charge": {"+1": {"nearest_atoms_Å": {"Te": [2.84, 2.85, 2.85, 2.88], "Ge": [2.88, 2.89, 2.9, 2.98]}, "largest_move_of_a_host_atom_Å": 0.49, "the_cell's_moment_μB": 0, "highest_filled_orbital": {"eV": -0.5, "percent_on_the_guest": 1}, "lowest_empty_orbital": {"eV": 0.97, "percent_on_the_guest": 2}}, "-1": {"is_settled": false, "nearest_atoms_Å": {"Te": [3.08, 3.09, 3.15, 3.16, 3.18, 3.2]}, "largest_move_of_a_host_atom_Å": 4.06, "the_cell's_moment_μB": 0, "highest_filled_orbital": {"eV": -0.27, "percent_on_the_guest": 0}, "lowest_empty_orbital": {"eV": 0.97, "percent_on_the_guest": 1}}}}, "DD-RSH-CAM": {"moments_and_shares": "Hirshfeld's and Voronoi's, in our DFT code", "by_charge": {"+1": {"nearest_atoms_Å": {"Te": [2.84, 2.85, 2.85, 2.87], "Ge": [2.88, 2.88, 2.89, 2.99]}, "largest_move_of_a_host_atom_Å": 0.47, "the_cell's_moment_μB": 0, "highest_filled_orbital": {"eV": -0.48, "percent_on_the_guest": 1}, "lowest_empty_orbital": {"eV": 0.73, "percent_on_the_guest": 2}}, "-1": {"is_settled": false, "nearest_atoms_Å": {"Te": [3.08, 3.09, 3.14, 3.15, 3.17, 3.18]}, "largest_move_of_a_host_atom_Å": 4.05, "the_cell's_moment_μB": 0, "highest_filled_orbital": {"eV": -0.25, "percent_on_the_guest": 0}, "lowest_empty_orbital": {"eV": 0.76, "percent_on_the_guest": 1}}}}}, "structure": {"host": {"relaxed_in": "r²SCAN+rVV10", "relaxed_by": "our DFT code", "cell": {"a": 4.171, "c": 10.808}, "sites": [["Ge", "3a", 0, 0, 0], ["Te", "3a", 0, 0, 0.4678]], "starting_structure": "a calculated one from the Materials Project"}, "defect_in_r²SCAN+rVV10": {"supercell_vectors_Å": [[0.0, 0.0, -10.808], [10.428, 6.021, -3.603], [0.0, -12.042, -3.603]], "the_16_nearest_atoms_from_the_guest_by_charge_Å": {"+1": [["Te", -0.08, -0.04, 2.84], ["Te", 2.21, -1.3, -1.24], ["Te", -0.03, 2.57, -1.23], ["Te", -2.29, -1.32, -1.12], ["Ge", -0.08, -2.63, 1.15], ["Ge", -2.32, 1.25, 1.14], ["Ge", 2.35, 1.36, 0.95], ["Ge", 0.15, 0.09, -2.97], ["Ge", -4.08, -2.36, 0.87], ["Te", 4.12, 2.38, -1.01], ["Te", 4.16, -0.01, 2.55], ["Ge", 4.11, -2.43, 0.98], ["Te", 2.06, 3.61, 2.55], ["Ge", -0.06, 4.79, 0.98], ["Te", 2.07, -3.64, 2.56], ["Te", -2.12, 3.62, 2.56]], "-1, not settled": [["Te", -2.19, -1.23, 1.78], ["Te", 1.86, -1.17, 2.16], ["Te", 2.06, 1.24, -2.01], ["Te", 0.0, 2.6, 1.77], ["Te", -2.09, 1.26, -2.0], ["Te", 0.05, -2.3, -2.19], ["Ge", 2.82, -2.83, 0.29], ["Ge", 2.02, 3.55, 0.17], ["Ge", 4.09, -0.61, 0.01], ["Ge", -4.18, -0.06, 0.18], ["Ge", -2.06, 3.68, 0.14], ["Ge", -0.02, 2.38, -3.54], ["Ge", -2.26, -3.67, 0.29], ["Ge", 0.86, -4.25, -0.39], ["Ge", -2.19, -1.18, -3.63], ["Ge", 2.16, -1.12, -3.7]]}}}, "notes": {"on all the methods": ["Charges from +1 to −1 were calculated, in a supercell of 50 atoms whose images lie 10.8 Å apart. There, at one mean-value k-point, away from Γ, VASP relaxed 51 defect structures with PBEsol, and then, with r²SCAN+rVV10, the best at each charge that the defect held. A relaxation stops, often at its first step in the second functional, once it is predicted to gain under 4 meV more in the first or 8 meV in the second (16 after its first step), and that gain is counted. One that runs out of steps may have up to 50 meV left. The size correction (after Kumagai and Oba) uses a static permittivity of 39 to 106 by axis. Of the structures in PBEsol, 36 began from random places, at charges of +1, 0 and −1, and twelve of these came to no usable end. Where PBEsol left other forms near the best there, the lowest few were relaxed in r²SCAN+rVV10 too. Last, three in PBEsol began from the best structure of a nearby charge. That stage, with its finds carried to nearby charges, lowered the first supercell's own state by 0.26 eV at 0 and 0.44 eV at −1. After all that, one more structure was supplied, since other runs of ours suggested a lower state or a further stable charge. At −1 there was one that we had reached by relaxations, at this charge or others, from a starting structure with the guest in a host atom's place and that atom beside it. That one was relaxed in r²SCAN+rVV10 in the first supercell and, if it was sound there, in the larger one, which decides. That lowered r²SCAN+rVV10's own state by 0.26 eV at −1. Each form that we had reached so was also tried in PBEsol at any nearby charge where it seemed promising, and only the best were supplied.", "At a charge of −1 the defect has more electrons than its kind usually holds. The extra electrons may be trapped on the host's atoms beside it, and no run shows whether they would be lower if trapped far away.", "But for what was supplied, only its likeliest places and some random ones were calculated, so a lower one may have been missed.", "A guest that takes a host atom's site, and leaves that atom between the others, can count as this defect too, but the search often misses such forms. The values aren't compared with those of the two as separate defects, which may cost less.", "At a charge of −1 it has in effect taken one Ge's site in the first supercell, so the atom without a site is the host's.", "Only the nearest neighbours are listed, so longer bonds may be left out.", "Every value leaves out spin–orbit coupling, which in r²SCAN+rVV10 narrows the host's gap by 0.10 eV (20%).", "The host was relaxed with its symmetry kept. On a coarser k-mesh that both codes took, VASP's gap with the supercell's PAW files differs from our DFT code's in HSE06 by −0.020 eV (−2.7%), and in DD-RSH-CAM by +0.030 eV (+5.5%).", "DD-RSH-CAM's share of exact exchange comes from the electronic permittivity in r²SCAN, and wasn't made self-consistent. Fitted to the screening in the random-phase approximation on r²SCAN's bands, its inverse range is 1.21 Å⁻¹.", "The search can still miss a lower structure. In 91 settled defects of a random sample, twelve further random starting structures at each charge that they held lowered the least energy at some Fermi level by over 0.1 eV in 11, in r²SCAN's first supercell. The median of those falls was 0.4 eV (17% of the gap), and the largest 1.9 eV. Counting unstable charges too, 27 of 424 states fell by over 0.1 eV. This record's values include no such further random structures.", "At a charge of 0 and −1, the stage with random starts replaced the search's earlier state, for a gain of under 0.5 eV. That earlier state didn't go on to any larger supercell or hybrid, where it could be the lower. ", "To scale any error here, 0.1 eV is 14% of this crystal's gap in HSE06. The tests and other runs of ours that the methods' notes cite mostly used earlier builds of the programs."], "on r²SCAN+rVV10": ["Aligned by the mean electrostatic potential, HSE06's valence-band top lies 0.11 eV below r²SCAN+rVV10's, and its conduction-band bottom 0.09 eV above r²SCAN+rVV10's, whose gap is 0.52 eV with the supercell's settings. Unless it is said below, a deep level stays put while those edges move, so its depth changes by that edge's shift.", "With r²SCAN+rVV10, VASP also relaxed the states that are stable or nearly so in a larger supercell, of 100 atoms whose images lie 14.0 Å apart, and corrected them likewise. That changed their energies by +0.02 eV at +1, +0.22 eV at 0 and +0.22 eV at −1. In that cell they and the perfect crystal were last relaxed with four k-points in place of one, which by itself changed their energies by up to 0.29 eV, except that a state with a trapped or a widely spread carrier kept one, and takes that change from a state without it. One k-point had distorted the perfect crystal there, by 0.06 Å (root mean square), which the four undid. The first supercell keeps such a distortion, of 0.04 Å in r²SCAN+rVV10, so its structures are less sure. The results include those changes, while the structures are the first cell's. Any other charge takes the change of the nearest one that was repeated. Counting from the valence-band top, the first cell alone gave (+1/−1) at 0.52 eV. Not all of that is settled. A still larger cell might move (+1/−1) by up to as much again, either way.", "At a charge of +1, it has 4 Te at 2.84 to 2.87 Å and 4 Ge at 2.87 to 2.98 Å. At a charge of −1, it has 6 Te at 3.08 to 3.18 Å, and one Ge atom has moved 4.1 Å away from it.", "From its element at 0 K, whatever else that would form, it costs 1.84 eV less.", "A charge more negative than 0 would be unusual for this defect, and isn't counted. Whether a charge more negative than +1 is stable isn't known, since that turns on an energy that this method can't give.", "These numbers aren't settled, and are only for information. With the Fermi level at the valence-band top, the formation energy came out at 3.08 eV at a charge of −1. Counted from the valence-band top, the runs put the level (+1/−1) at 0.62 eV.", "The chemical potentials rest on energies at 0 K in r²SCAN+rVV10, by our DFT code, of the elements, the host and any competing phases, each relaxed within its symmetry and searched for lower magnetic states in small cells. Those phases were picked from lists of known and predicted crystals by earlier calculations and learned potentials' estimates, so one may have been missed. Unmeasured cells that seem to be only the host with a little of the guest weren't counted.", "The potentials depend on a compound of which our lists have no measured structure. If it isn't really so stable, the defect would usually cost less."], "on HSE06": ["Our DFT code then relaxed the perfect cell and five of the defect's structures in HSE06, on the same lattice but without dispersion forces. The perfect cell's atoms moved by up to 0.01 Å, which gained 0.01 eV, and the defect's structures were given the same moves beforehand. The valence-band top and the gap of 0.72 eV are HSE06's by our DFT code for the crystal's own cell, whose atoms were relaxed likewise, but on a k-mesh and with its symmetry kept. That hardly changed the gap.", "The study in r²SCAN has these doubts. A charge more negative than 0 would be unusual for this defect, and isn't counted. Whether a charge more negative than +1 is stable isn't known, since that turns on an energy that this method can't give. The hybrid started only from what was supplied, and from that study's structures, so a level beside a charge of −1 isn't settled here either.", "At each structure's end our DFT code searched for a lower electronic state, with the net spin free. The atoms were held in that search, so it can miss a state that is lower only once they have moved. For the states that count it found none more than 0.03 eV lower.", "Last, this hybrid relaxed the defect straight from each supplied structure. At −1 that gave the state that counts, whose gain on relaxing is from there.", "With r²SCAN+rVV10, VASP also relaxed the states that are stable or nearly so in a larger supercell, of 100 atoms whose images lie 14.0 Å apart, and corrected them likewise. That changed their energies by +0.02 eV at +1, +0.22 eV at 0 and +0.22 eV at −1. In that cell they and the perfect crystal were last relaxed with four k-points in place of one, which by itself changed their energies by up to 0.29 eV, except that a state with a trapped or a widely spread carrier kept one, and takes that change from a state without it. One k-point had distorted the perfect crystal there, by 0.06 Å (root mean square), which the four undid. The first supercell keeps such a distortion, of 0.04 Å in r²SCAN+rVV10, so its structures are less sure. HSE06 wasn't run in that cell, and its energies at those charges are given the same changes. A still larger cell might move a level by up to as much again, either way. Any other charge takes the change of the nearest one that was repeated.", "As the Fermi level rises through the gap, the defect's charge seems to go from +1 to −1. (+1/−1) isn't settled, and came out 0.59 eV above the valence-band top and 0.13 eV below the conduction-band bottom. It takes more than one electron at once (negative U), and there the charge 0 lies 0.13 eV higher by a hydrogen-like estimate.", "Counting from the valence-band top, the study from r²SCAN+rVV10's energies, in the same gap, has (+1/−1) at 0.62 eV. Not all of that study's levels are settled.", "At a charge of +1, it has 4 Te at 2.84 to 2.88 Å and 4 Ge at 2.88 to 2.98 Å. At a charge of −1, it has 6 Te at 3.08 to 3.20 Å, and one Ge atom has moved 4.1 Å away from it.", "The defect's own relaxation in HSE06 gained 0.02 eV at +1, 0.01 eV at 0 and 0.02 eV at −1."], "on DD-RSH-CAM": ["Our DFT code then relaxed the perfect cell and five of the defect's structures in DD-RSH-CAM, on the same lattice but without dispersion forces. The perfect cell's atoms moved by up to 0.01 Å, which gained 0.01 eV, and the defect's structures were given the same moves beforehand. The valence-band top and the gap of 0.54 eV are DD-RSH-CAM's by our DFT code for the crystal's own cell, whose atoms were relaxed likewise, but on a k-mesh and with its symmetry kept. That narrowed the gap by 0.01 eV. DD-RSH-CAM's share of exact exchange falls from 100% at short range to 3% at long range, which is the inverse of the crystal's electronic permittivity, and is half way between at 0.4 Å.", "The study in r²SCAN has these doubts. A charge more negative than 0 would be unusual for this defect, and isn't counted. Whether a charge more negative than +1 is stable isn't known, since that turns on an energy that this method can't give. The hybrid started only from what was supplied, and from that study's structures, so a level beside a charge of −1 isn't settled here either.", "At each structure's end our DFT code searched for a lower electronic state, with the net spin free. The atoms were held in that search, so it can miss a state that is lower only once they have moved. For the states that count it found none more than 0.03 eV lower.", "Last, this hybrid relaxed the defect straight from each supplied structure. At −1 that gave the state that counts, whose gain on relaxing is from there.", "With r²SCAN+rVV10, VASP also relaxed the states that are stable or nearly so in a larger supercell, of 100 atoms whose images lie 14.0 Å apart, and corrected them likewise. That changed their energies by +0.02 eV at +1, +0.22 eV at 0 and +0.22 eV at −1. In that cell they and the perfect crystal were last relaxed with four k-points in place of one, which by itself changed their energies by up to 0.29 eV, except that a state with a trapped or a widely spread carrier kept one, and takes that change from a state without it. One k-point had distorted the perfect crystal there, by 0.06 Å (root mean square), which the four undid. The first supercell keeps such a distortion, of 0.04 Å in r²SCAN+rVV10, so its structures are less sure. DD-RSH-CAM wasn't run in that cell, and its energies at those charges are given the same changes. A still larger cell might move a level by up to as much again, either way. Any other charge takes the change of the nearest one that was repeated.", "As the Fermi level rises through the gap, the defect's charge seems to go from +1 to −1. (+1/−1) isn't settled, and came out 0.48 eV above the valence-band top and 0.06 eV below the conduction-band bottom. It takes more than one electron at once, but there the charge 0 lies 0.06 eV higher by a hydrogen-like estimate, so near that a negative U isn't shown.", "Counting from the valence-band top, the study from r²SCAN+rVV10's energies, in HSE06's gap of 0.7 eV, has (+1/−1) at 0.62 eV. That puts (+1/−1) 0.10 eV below HSE06's conduction-band bottom. Not all of that study's levels are settled.", "At a charge of +1, it has 4 Te at 2.84 to 2.87 Å and 4 Ge at 2.88 to 2.99 Å. At a charge of −1, it has 6 Te at 3.08 to 3.18 Å, and one Ge atom has moved 4.1 Å away from it.", "The defect's own relaxation in DD-RSH-CAM gained 0.01 eV at +1, 0.01 eV at 0 and 0.02 eV at −1."]}, "run_times": ["HSE06 single point, with a search for lower states, in our DFT code (50 atoms): 11 s on one H200.", "HSE06 relaxation, with a search for lower states, in our DFT code (50 atoms): 10 s on one H200.", "HSE06 band edges of the host in our DFT code (2 atoms): 6 s on 16 vCPUs (AMD EPYC).", "HSE06 relaxation of the host's own cell in our DFT code (2 atoms): 12 s on 8 vCPUs (AMD EPYC).", "HSE06 band edges of the host in our DFT code (2 atoms): 37 s on 8 vCPUs (Intel Xeon).", "HSE06 relaxation, with a search for lower states, in our DFT code, 4 runs (51 atoms): 174 to 599 s each on 8 vCPUs (AMD EPYC).", "DD-RSH-CAM single point, with a search for lower states, in our DFT code (50 atoms): 24 s on one H200.", "DD-RSH-CAM relaxation, with a search for lower states, in our DFT code (50 atoms): 25 s on one H200.", "DD-RSH-CAM band edges of the host in our DFT code (2 atoms): 9 s on 16 vCPUs (AMD EPYC).", "DD-RSH-CAM relaxation of the host's own cell in our DFT code (2 atoms): 9 s on 8 vCPUs (AMD EPYC).", "DD-RSH-CAM band edges of the host in our DFT code (2 atoms): 42 s on 8 vCPUs (Intel Xeon).", "DD-RSH-CAM relaxation, with a search for lower states, in our DFT code, 4 runs (51 atoms): 236 to 567 s each on 8 vCPUs (AMD EPYC, Intel Xeon).", "HSE06 relaxation, with a search for lower states, in our DFT code (51 atoms): 14 s on one H100.", "DD-RSH-CAM relaxation, with a search for lower states, in our DFT code (51 atoms): 18 s on one H100.", "HSE06 single point of a reference in our DFT code (1 atoms): 14 s on 8 vCPUs (AMD EPYC).", "r²SCAN+rVV10 single point, with a search for lower states, in our DFT code, 3 runs (50 to 51 atoms): 37 to 59 s each on 8 vCPUs (AMD EPYC, AMD EPYC 9755).", "r²SCAN+rVV10 single point of a reference in our DFT code (1 atoms): 8 s on 8 vCPUs (Intel Xeon)."]}